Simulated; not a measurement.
{"formula": "MoS2Cl3", "space_group": "P2_1/c", "property": "relaxed structure and formation energy", "method": {"name": "r²SCAN+U+rVV10 (U = 2.7 eV on Mo)", "program": "dft", "known_error": "On oxides and halides with a U in our tests, it missed measured formation enthalpies by 0.03 eV per atom and volumes by 2% on average. Its competing phases and elements may have used any of our builds. Put on one zero, their energies agreed within 0.13 meV per atom in nine of ten, but about one magnetic run in fifty ended in another state."}, "notes": ["A learned potential took the relaxation's first steps, and DFT finished it. No distortion of lower symmetry was looked for, except any that an order of spins or orbitals brings, so the crystal may be unstable against one.", "The hull is built from a list of measured and predicted phases of these elements, in the same method. Most of those were relaxed by a learned potential and then loosely by DFT, which in a few left the potential's cell as it was.", "The energies of the metals with a U, and of O₂, F₂ and Cl₂, each have a shift that is fitted to measured formation enthalpies.", "A label such as S1 counts that element's sites, in the structure's order.", "The formation energy is relative to Mo's fitted energy, orthorhombic S₈ and Cl₂'s fitted energy.", "Our list of phases has no other structure of this formula, so none was compared.", "r²SCAN+U+rVV10 can choose the wrong magnetic order, or give one to a crystal that really has none."], "caution": "Some of these results are doubtful; see the notes after them.", "values": {"formation_energy_eV_per_atom": -0.676, "energy_above_hull_meV_per_atom": 196, "band_gap_eV": 1.76, "gap_is_direct": false, "least_direct_gap_eV": 1.88, "density_g_per_cm3": 3.22, "volume_Å3_per_atom": 22.88, "magnetic_order": "antiferromagnetic", "kind_of_order_is_decided_in_this_method": true, "net_moment_μB_per_formula_unit": 0.0, "dimensions_of_bonding": 1, "is_polar": false, "nearest_neighbours_Å": {"S–S": 1.98, "Mo–Cl": 2.36}, "neighbours": {"Mo": "4 Cl at 2.36 to 2.58 Å and 4 S (1 at 2.46, 1 at 2.47 and 2 at 2.50 Å)", "S1": "1 S at 1.98 Å and 2 Mo at 2.47 and 2.50 Å", "S2": "1 S at 1.98 Å and 2 Mo at 2.46 and 2.50 Å", "Cl1": "1 Mo at 2.36 Å", "Cl2": "1 Mo at 2.43 Å", "Cl3": "2 Mo at 2.50 and 2.58 Å (104° apart)"}, "shortest_distances_of_other_pairs_Å": {"Mo–Mo": 3.13}, "lowest_mixture_of_other_formulas": [{"formula": "MoCl3", "space_group": "C2/m", "share_of_atoms": 0.667, "formation_energy_eV_per_atom": -1.308, "structure_is_from": "the Materials Project"}, {"formula": "S", "share_of_atoms": 0.333}], "energy_above_that_mixture_meV_per_atom": 196}, "structure": {"cell": {"a": 6.352, "b": 7.172, "c": 13.463, "beta": 116.46}, "sites": [["Mo", "4e", 0.2192, 0.1116, 0.0083], ["S", "4e", 0.1603, 0.5568, 0.6566], ["S", "4e", 0.1819, 0.7261, 0.5452], ["Cl", "4e", 0.2614, 0.1367, 0.4054], ["Cl", "4e", 0.2994, 0.1521, 0.6498], ["Cl", "4e", 0.3476, 0.5707, 0.3789]], "relaxed_in": "r²SCAN+U+rVV10 (U = 2.7 eV on Mo)", "before_relaxation": {"source": "a calculated one from the Materials Project", "space_group": "P2_1/c", "cell": {"a": 6.209, "b": 7.406, "c": 13.738, "beta": 115.52}, "sites": [["Mo", "4e", 0.2012, 0.0969, 0.0061], ["S", "4e", 0.1667, 0.5537, 0.6562], ["S", "4e", 0.1897, 0.7236, 0.55], ["Cl", "4e", 0.2697, 0.157, 0.412], ["Cl", "4e", 0.2719, 0.1671, 0.6422], ["Cl", "4e", 0.3511, 0.5748, 0.3836]]}}, "notes_on_the_results": {"notes": ["Through its 4 S and 4 Cl, Mo shares a face with 1 Mo, and an edge with 1 Mo.", "The strongest bonds, judged by their lengths, form chains, and the shortest contact between those is S–Cl at 3.31 Å.", "Occupations of the d shells' natural orbitals, out of 1 for each spin, with U = 2.7 eV on Mo: Mo, majority 0.95, 0.62, 0.55, 0.42, 0.39 and minority 0.46, 0.43, 0.39, 0.33, 0.19.", "The electrons with a U may settle in several states, and this is the lowest that a search found in this cell.", "The band gap is indirect, from the zone-boundary point k = (0.5, 0.5, −0.5) to the zone-boundary point k = (0.5, 0, 0). The least direct gap lies at the zone-boundary point k = (0.5, 0, 0). Here k is in the reciprocal axes of the conventional cell.", "A U works against bonds between atoms of Mo or W, and favours moments in their place. In our tests the U stretched the Mo–Mo pairs of four halides 0.6 to 0.7 Å beyond their measured lengths, which r²SCAN alone missed by 0.2 to 0.3. It stretched two other crystals' by 0.2, and left several as they were. In this crystal, atoms of Mo or W have moments, and their polyhedra share edges or faces. Not all such neighbours really bond. But if these do, their moments, their couplings and the gap may be false, and a form with shorter bonds may be more stable.", "The gap in r²SCAN+U+rVV10 may be too narrow, but a U on Mo or W can also open a gap in a crystal that is really a metal."]}, "run_times": {"relaxation_and_ground_state": ["r²SCAN+U+rVV10 single point (24 atoms, 16 k-points, spin-polarised): 10 s on 16 vCPUs (AMD EPYC).", "r²SCAN+U+rVV10 relaxation, 2 runs (24 atoms): 16 s (72 k-points, 2 steps) and 19 s (16 k-points, 9 steps) on 16 vCPUs (AMD EPYC).", "r²SCAN+U+rVV10 single point, 24 runs (light settings): from 16 s (24 atoms, 18 k-points) to 3.7 min (48 atoms, 16 k-points, spin-polarised) on 4 vCPUs (Intel Xeon), summing to 30 min.", "r²SCAN+U+rVV10 single point (24 atoms, 12 k-points, spin-polarised, light settings): 12 s on 16 vCPUs (Intel Xeon).", "r²SCAN+U+rVV10 single point (24 atoms, 18 k-points, spin-polarised, light settings): 3.8 min on 4 vCPUs (Intel Xeon).", "r²SCAN+U+rVV10 relaxation, 6 runs (24 atoms, spin-polarised): from 1.7 min (18 k-points, 8 steps) to 8.2 min (16 k-points, 9 steps) on 4 vCPUs (Intel Xeon), summing to 22 min.", "r²SCAN+U+rVV10 relaxation, 4 runs (24 atoms, 72 k-points, spin-polarised, 2 steps): 27 to 88 s each on 16 vCPUs (Intel Xeon), summing to 4.0 min.", "r²SCAN+U+rVV10 search for the lowest filling of the orbitals (24 atoms, 4 k-points, spin-polarised, light settings): 76 s on 4 vCPUs (Intel Xeon).", "r²SCAN+U+rVV10 single point with band energies, 2 runs (24 atoms, 72 k-points, spin-polarised): 69 s (bands at 53 k-points) and 81 s (bands at 37 k-points) on 16 vCPUs (Intel Xeon).", "Together these used 5.8 vCPU-hours."]}}